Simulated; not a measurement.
{"material": "ScZn₁₂ on Si(111)", "family": "metallic compounds on silicon and germanium", "design": {"semiconductor": "Si", "face": "(111)", "contact": "ScZn12"}, "name": "ScZn₁₂ on Si(111)", "semiconductor": "Si", "semiconductor_face": "(111)", "contact": "ScZn12", "contact_structure": "relaxed from COD 1527690", "contact_space_group": "I4/mmm", "spin": "none, so any magnetic order is left out", "terminating_element": null, "segregated_element": null, "method": "Periodic cells of alternating semiconductor and contact, each with two interfaces and its own orientation of the contact, which takes the strain. The learned potential PET-MAD chose each cell's endings and arrangement. Our DFT code then relaxed all but the semiconductor's middle in r²SCAN (PAW, 480 eV). A barrier joins r²SCAN's Fermi level to the bulk's HSE06 band edges through the electrostatic potential in that middle, with spin–orbit coupling in the valence edge. It and the interface energy are means of the cell's two interfaces. The interface energy is against the bulk semiconductor and the strained contact, whose strain energy is the learned potential's, at the chemical potentials given, which are in the middle of any range that is left free, and against the pure element for any added atoms. That with no reservoir has each cell at the potentials that favour it least, of those that the two crystals allow. A relaxation has settled once its forces are under 0.12 eV/Å and the next step promises under 0.03 eV, or once they are under 0.35 eV/Å and two steps have gained under 0.03 eV.", "check_against_measurements": {"summary": "This method failed its comparison with measurements on such contacts. Against published barriers of 12 compound contacts on Si and Ge, half of them sputtered nitrides and most with one reading, it was 0.30 eV off (root mean square). The difference between two contacts was 0.36 eV off, which is worse than the 0.26 eV of predicting none, and had the right sign in only 7 of 18 pairs that differ by 0.2 eV or more. Three of the nitrides, including the worst miss, had an amorphous layer at the interface, which the calculation lacks, but it fails without them too. SiGe and interface energies are unchecked. So these values are this method's, and aren't known to be a real contact's.", "properties": {}}, "notes": ["every interface is clean and at 0 K; the search lets the outer 3 to 4 Å of each crystal mix, which for a reactive metal can take up most or all of the contact, as that may be only 11 Å thick", "the search is short and can miss the lowest arrangement, and the barriers have no image lowering or band bending", "the k-mesh is shifted to leave out the zone's centre, so states at a band's very edge aren't sampled; a negative barrier means that the Fermi level lies in the band, and its size is rough", "VASP supplied the band edges' small steps from the k-mesh to the true extrema, and the spin–orbit shift"], "electron_barrier_eV": 0.4, "hole_barrier_eV": 0.71, "hse06_band_gap_eV": 1.12, "interface_energy_J_per_m2": 0.78, "interface_energy_with_no_reservoir_J_per_m2": 1.07, "values_are": "means over the cells", "cells_without_a_result": 0, "barrier_standard_error_eV": 0.07, "barrier_standard_error_is": "from the 0.14 eV by which such a contact's cells usually scatter", "chemical_potentials_against_the_elements_eV": {"Si": 0.0, "Sc": -1.1, "Zn": -0.09}, "cells": [{"contact_face": "(211)", "contact_strains_percent": [4.1, -0.7], "area_angstrom2": 64.1, "formula": "Sc7Si80Zn52", "electron_barrier_eV": 0.36, "hole_barrier_eV": 0.76, "interface_energy_J_per_m2": 0.65, "k_mesh": [4, 4, 1], "largest_force_eV_per_angstrom": 0.047, "relaxation_settled": true, "thickest_mixed_layer_angstrom": 0.0, "contact_atoms": 59, "contact_atoms_over_3.6_angstrom_from_the_semiconductors": 43, "structure_from_the_learned_potential": {"lattice_angstrom": [[0.0, 6.662, 0.0], [-9.616, -3.331, 0.0], [4.761, 1.907, 39.261]], "species": ["Zn", "Sc", "Zn", "Zn", "Zn", "Zn", "Zn", "Zn", "Zn", "Zn", "Zn", "Zn", "Zn", "Zn", "Zn", "Sc", "Zn", "Sc", "Si", "Si", "Si", "Si", "Si", "Si", "Si", "Si", "Si", "Si", "Si", "Si", "Si", "Si", "Si", "Si", "Si", "Si", "Si", "Si", "Si", "Si", "Si", "Si", "Si", "Si", "Si", "Si", "Si", "Si", "Si", "Si", "Si", "Si", "Si", "Si", "Si", "Si", "Si", "Si", "Si", "Si", "Si", "Si", "Si", "Si", "Si", "Si", "Si", "Si", "Si", "Si", "Si", "Si", "Si", "Si", "Si", "Si", "Si", "Si", "Si", "Si", "Si", "Si", "Si", "Si", "Si", "Si", "Si", "Si", "Si", "Si", "Si", "Si", "Si", "Si", "Si", "Si", "Si", "Si", "Sc", "Zn", "Sc", "Zn", "Zn", "Zn", "Zn", "Zn", "Zn", "Zn", "Zn", "Zn", "Zn", "Zn", "Zn", "Zn", "Sc", "Zn", "Zn", "Zn", "Zn", "Zn", "Zn", "Zn", "Zn", "Zn", "Zn", "Zn", "Sc", "Zn", "Zn", "Zn", "Zn", "Zn", "Zn", "Zn", "Zn", "Zn", "Zn", "Zn", "Zn"], "cartesian_positions_angstrom": [[-1.238, 6.158, -16.631], [-6.047, 1.187, -16.526], [-6.013, 4.613, -16.558], [-8.224, 3.361, -16.233], [-0.607, 1.864, -15.923], [-9.127, 1.02, -15.755], [-4.01, 3.236, -15.57], [-7.825, -1.065, -15.043], [-1.893, 4.447, -14.85], [-3.219, -0.016, -14.732], [-5.687, -0.567, -13.948], [-7.488, 1.377, -13.843], [-4.837, 1.739, -13.712], [-6.426, 3.638, -14.239], [-2.307, 2.097, -13.862], [-0.208, 6.611, -13.606], [-0.059, 3.142, -13.601], [-3.784, 4.398, -12.789], [-7.69, 2.208, -11.53], [-5.791, -1.059, -11.463], [-1.836, 5.585, -11.456], [-3.859, 2.122, -11.396], [0.004, 2.228, -11.414], [-5.781, 3.341, -10.648], [-7.7, 0.018, -10.594], [-9.562, 3.333, -10.605], [-3.806, -0.06, -10.565], [-1.914, 3.342, -10.601], [-5.764, 3.338, -8.273], [-7.677, 0.005, -8.241], [-9.597, 3.335, -8.238], [-3.838, -0.012, -8.218], [-1.943, 3.338, -8.243], [-7.674, -2.216, -7.461], [-9.615, 1.105, -7.469], [-5.761, 1.12, -7.463], [-1.915, 1.113, -7.466], [-3.854, 4.436, -7.452], [-7.693, -2.221, -5.104], [-3.846, 4.442, -5.104], [-5.77, 1.11, -5.104], [0.0, 4.442, -5.104], [-1.923, 1.11, -5.104], [-5.77, -1.11, -4.318], [-1.923, 5.552, -4.318], [-3.846, 2.221, -4.318], [-7.693, 2.221, -4.318], [0.0, 2.221, -4.318], [-5.77, -1.11, -1.963], [-1.923, 5.552, -1.963], [-3.846, 2.221, -1.963], [-7.693, 2.221, -1.963], [0.0, 2.221, -1.963], [-3.846, 0.0, -1.178], [0.0, 6.662, -1.178], [-1.923, 3.331, -1.178], [-5.77, 3.331, -1.178], [-7.693, 0.0, -1.178], [-3.846, 0.0, 1.178], [0.0, 6.662, 1.178], [-1.923, 3.331, 1.178], [-5.77, 3.331, 1.178], [-7.693, 0.0, 1.178], [-1.923, 1.11, 1.963], [-7.693, -2.221, 1.963], [0.0, 4.442, 1.963], [-3.846, 4.442, 1.963], [-5.77, 1.11, 1.963], [-1.923, 1.11, 4.318], [-7.693, -2.221, 4.318], [0.0, 4.442, 4.318], [-3.846, 4.442, 4.318], [-5.77, 1.11, 4.318], [0.0, 2.221, 5.104], [-5.77, -1.11, 5.104], [-7.693, 2.221, 5.104], [-1.923, 5.552, 5.104], [-3.846, 2.221, 5.104], [-5.762, -1.105, 7.452], [-7.7, 2.217, 7.467], [-3.856, 2.208, 7.464], [-9.617, -1.106, 7.47], [-1.942, 5.544, 7.462], [-7.673, -0.007, 8.244], [-5.777, 3.344, 8.218], [-0.02, 6.657, 8.238], [-1.939, 3.323, 8.242], [-3.852, -0.008, 8.276], [-7.703, -0.009, 10.603], [-5.815, 3.389, 10.565], [-0.058, -0.002, 10.606], [-1.917, 3.309, 10.595], [-3.84, -0.011, 10.652], [-9.622, 1.104, 11.413], [-5.763, 1.208, 11.4], [-7.782, -2.253, 11.445], [-3.829, 4.385, 11.454], [-1.931, 1.121, 11.53], [-5.835, -1.072, 12.796], [-9.545, 0.184, 13.596], [-9.386, -3.274, 13.602], [-7.296, 1.238, 13.856], [-3.187, -0.298, 14.256], [-4.77, 1.6, 13.71], [-2.117, 1.957, 13.836], [-3.917, 3.904, 13.943], [-6.387, 3.348, 14.743], [-7.709, -1.107, 14.861], [-1.78, 4.396, 15.036], [-5.587, 0.102, 15.568], [-0.483, 2.306, 15.753], [-8.993, 1.47, 15.913], [-1.377, -0.036, 16.234], [-3.591, -1.284, 16.565], [-3.548, 2.151, 16.521], [-8.37, -2.824, 16.639], [-5.906, 4.404, 16.978], [-8.021, -0.349, 17.52], [-6.635, 2.001, 17.213], [-1.529, 4.082, 17.654], [-5.39, -0.084, 18.117], [-0.643, 1.517, 18.114], [-9.308, 2.323, 18.536], [-4.085, 4.412, 18.784], [-2.838, 0.172, 18.781], [-4.948, 2.046, 19.386], [-7.226, -2.373, 19.631], [-2.424, 2.623, 19.632], [-7.232, 0.955, 19.631], [-9.518, -0.132, 19.873], [-2.018, 5.075, 20.492], [-0.762, 0.831, 20.481], [-5.151, -0.413, 20.725], [-9.077, 1.996, 21.143], [-4.214, 3.722, 21.148], [-3.309, 1.155, 21.604], [-7.83, -0.092, 22.048], [-6.45, 2.261, 21.746], [-8.558, -2.49, 22.285]]}, "structure_relaxed_in_r2scan": {"lattice_angstrom": [[0.0, 6.662, 0.0], [-9.616, -3.331, 0.0], [4.815, 1.862, 39.372]], "species": ["Zn", "Sc", "Zn", "Zn", "Zn", "Zn", "Zn", "Zn", "Zn", "Zn", "Zn", "Zn", "Zn", "Zn", "Zn", "Sc", "Zn", "Sc", "Si", "Si", "Si", "Si", "Si", "Si", "Si", "Si", "Si", "Si", "Si", "Si", "Si", "Si", "Si", "Si", "Si", "Si", "Si", "Si", "Si", "Si", "Si", "Si", "Si", "Si", "Si", "Si", "Si", "Si", "Si", "Si", "Si", "Si", "Si", "Si", "Si", "Si", "Si", "Si", "Si", "Si", "Si", "Si", "Si", "Si", "Si", "Si", "Si", "Si", "Si", "Si", "Si", "Si", "Si", "Si", "Si", "Si", "Si", "Si", "Si", "Si", "Si", "Si", "Si", "Si", "Si", "Si", "Si", "Si", "Si", "Si", "Si", "Si", "Si", "Si", "Si", "Si", "Si", "Si", "Sc", "Zn", "Sc", "Zn", "Zn", "Zn", "Zn", "Zn", "Zn", "Zn", "Zn", "Zn", "Zn", "Zn", "Zn", "Zn", "Sc", "Zn", "Zn", "Zn", "Zn", "Zn", "Zn", "Zn", "Zn", "Zn", "Zn", "Zn", "Sc", "Zn", "Zn", "Zn", "Zn", "Zn", "Zn", "Zn", "Zn", "Zn", "Zn", "Zn", "Zn"], "cartesian_positions_angstrom": [[-1.245, 6.18, -16.658], [-6.062, 1.225, -16.574], [-6.038, 4.602, -16.627], [-8.227, 3.361, -16.199], [-0.607, 1.886, -15.923], [-9.122, 1.048, -15.777], [-4.024, 3.249, -15.604], [-7.807, -1.026, -15.072], [-1.888, 4.454, -14.862], [-3.257, -0.02, -14.825], [-5.718, -0.569, -13.885], [-7.483, 1.396, -13.855], [-4.837, 1.748, -13.733], [-6.394, 3.633, -14.328], [-2.324, 2.081, -13.917], [-0.225, 6.597, -13.611], [-0.059, 3.134, -13.596], [-3.762, 4.413, -12.798], [-7.686, 2.181, -11.537], [-5.781, -1.066, -11.414], [-1.827, 5.569, -11.409], [-3.86, 2.126, -11.399], [0.004, 2.214, -11.406], [-5.791, 3.326, -10.64], [-7.706, 0.008, -10.579], [-9.543, 3.324, -10.595], [-3.799, -0.064, -10.549], [-1.91, 3.317, -10.586], [-5.771, 3.336, -8.27], [-7.677, -0.001, -8.232], [-9.596, 3.333, -8.234], [-3.836, -0.008, -8.211], [-1.939, 3.337, -8.239], [-7.678, -2.22, -7.455], [-9.613, 1.103, -7.466], [-5.761, 1.118, -7.46], [-1.911, 1.112, -7.461], [-3.855, 4.432, -7.452], [-7.693, -2.221, -5.104], [-3.846, 4.442, -5.104], [-5.77, 1.11, -5.104], [0.0, 4.442, -5.104], [-1.923, 1.11, -5.104], [-5.77, -1.11, -4.318], [-1.923, 5.552, -4.318], [-3.846, 2.221, -4.318], [-7.693, 2.221, -4.318], [0.0, 2.221, -4.318], [-5.77, -1.11, -1.963], [-1.923, 5.552, -1.963], [-3.846, 2.221, -1.963], [-7.693, 2.221, -1.963], [0.0, 2.221, -1.963], [-3.846, 0.0, -1.178], [0.0, 6.662, -1.178], [-1.923, 3.331, -1.178], [-5.77, 3.331, -1.178], [-7.693, 0.0, -1.178], [-3.846, 0.0, 1.178], [0.0, 6.662, 1.178], [-1.923, 3.331, 1.178], [-5.77, 3.331, 1.178], [-7.693, 0.0, 1.178], [-1.923, 1.11, 1.963], [-7.693, -2.221, 1.963], [0.0, 4.442, 1.963], [-3.846, 4.442, 1.963], [-5.77, 1.11, 1.963], [-1.923, 1.11, 4.318], [-7.693, -2.221, 4.318], [0.0, 4.442, 4.318], [-3.846, 4.442, 4.318], [-5.77, 1.11, 4.318], [0.0, 2.221, 5.104], [-5.77, -1.11, 5.104], [-7.693, 2.221, 5.104], [-1.923, 5.552, 5.104], [-3.846, 2.221, 5.104], [-5.758, -1.1, 7.449], [-7.702, 2.222, 7.46], [-3.853, 2.213, 7.456], [-9.62, -1.101, 7.464], [-1.94, 5.552, 7.454], [-7.675, -0.004, 8.23], [-5.776, 3.341, 8.206], [-0.021, 6.662, 8.227], [-1.94, 3.333, 8.227], [-3.845, -0.002, 8.268], [-7.704, 0.018, 10.577], [-5.816, 3.401, 10.542], [-0.072, 0.012, 10.587], [-1.909, 3.326, 10.572], [-3.826, 0.008, 10.635], [-9.618, 1.121, 11.395], [-5.756, 1.212, 11.389], [-7.788, -2.233, 11.4], [-3.833, 4.4, 11.409], [-1.93, 1.152, 11.529], [-5.853, -1.075, 12.784], [-9.554, 0.204, 13.58], [-9.392, -3.256, 13.596], [-7.291, 1.256, 13.891], [-3.216, -0.29, 14.302], [-4.776, 1.593, 13.718], [-2.133, 1.949, 13.839], [-3.904, 3.91, 13.878], [-6.364, 3.354, 14.802], [-7.725, -1.115, 14.841], [-1.807, 4.373, 15.046], [-5.592, 0.096, 15.577], [-0.496, 2.297, 15.751], [-9.01, 1.464, 15.895], [-1.393, -0.018, 16.18], [-3.584, -1.254, 16.599], [-3.56, 2.126, 16.546], [-8.383, -2.829, 16.638], [-5.898, 4.389, 17.043], [-8.004, -0.387, 17.544], [-6.679, 2.014, 17.299], [-1.539, 4.053, 17.669], [-5.38, -0.072, 18.128], [-0.649, 1.475, 18.134], [-9.26, 2.281, 18.539], [-4.035, 4.397, 18.806], [-2.852, 0.171, 18.809], [-4.937, 2.054, 19.428], [-7.22, -2.385, 19.666], [-2.414, 2.613, 19.667], [-7.221, 0.948, 19.664], [-9.506, -0.156, 19.897], [-1.977, 5.056, 20.533], [-0.791, 0.83, 20.534], [-5.185, -0.385, 20.799], [-9.056, 1.963, 21.209], [-4.179, 3.746, 21.205], [-3.277, 1.165, 21.668], [-7.751, -0.126, 22.03], [-6.431, 2.276, 21.79], [-8.537, -2.496, 22.29]]}}, {"contact_face": "(211)", "contact_strains_percent": [4.1, -0.7], "area_angstrom2": 64.1, "formula": "Sc7Si80Zn48", "electron_barrier_eV": 0.37, "hole_barrier_eV": 0.75, "interface_energy_J_per_m2": 0.72, "k_mesh": [4, 4, 1], "largest_force_eV_per_angstrom": 0.068, "relaxation_settled": true, "thickest_mixed_layer_angstrom": 0.0, "contact_atoms": 55, "contact_atoms_over_3.6_angstrom_from_the_semiconductors": 38, "structure_from_the_learned_potential": {"lattice_angstrom": [[0.0, 6.662, 0.0], [-9.616, -3.331, 0.0], [3.119, 3.304, 38.371]], "species": ["Sc", "Zn", "Zn", "Zn", "Zn", "Zn", "Zn", "Zn", "Zn", "Zn", "Zn", "Zn", "Zn", "Sc", "Sc", "Si", "Si", "Si", "Si", "Si", "Si", "Si", "Si", "Si", "Si", "Si", "Si", "Si", "Si", "Si", "Si", "Si", "Si", "Si", "Si", "Si", "Si", "Si", "Si", "Si", "Si", "Si", "Si", "Si", "Si", "Si", "Si", "Si", "Si", "Si", "Si", "Si", "Si", "Si", "Si", "Si", "Si", "Si", "Si", "Si", "Si", "Si", "Si", "Si", "Si", "Si", "Si", "Si", "Si", "Si", "Si", "Si", "Si", "Si", "Si", "Si", "Si", "Si", "Si", "Si", "Si", "Si", "Si", "Si", "Si", "Si", "Si", "Si", "Si", "Si", "Si", "Si", "Si", "Si", "Si", "Sc", "Sc", "Zn", "Zn", "Zn", "Zn", "Zn", "Zn", "Zn", "Zn", "Zn", "Zn", "Zn", "Zn", "Zn", "Sc", "Zn", "Zn", "Zn", "Zn", "Zn", "Zn", "Zn", "Zn", "Zn", "Zn", "Zn", "Sc", "Zn", "Zn", "Zn", "Zn", "Zn", "Zn", "Zn", "Zn", "Zn", "Zn", "Zn", "Zn"], "cartesian_positions_angstrom": [[-1.463, 2.53, -16.12], [-6.3, 4.096, -15.665], [-1.427, 5.936, -16.015], [-8.88, -2.78, -15.625], [-7.141, 1.809, -16.04], [-7.834, -0.358, -14.973], [-3.489, 0.301, -14.794], [-3.073, 2.522, -13.808], [-8.888, 1.792, -14.02], [-2.025, 4.771, -13.838], [-5.306, -1.175, -13.851], [-0.352, 2.828, -13.588], [-1.091, 0.448, -13.743], [-7.767, -2.264, -12.87], [-5.829, 1.659, -13.582], [-3.852, 2.26, -11.495], [-1.944, 5.59, -11.522], [-9.652, -1.075, -11.275], [-5.709, -1.067, -11.44], [-7.726, 2.133, -11.463], [-1.972, 3.397, -10.577], [-3.814, 0.055, -10.617], [-7.662, -0.027, -10.555], [-5.786, 3.337, -10.646], [-0.014, 6.639, -10.614], [-1.932, 3.34, -8.23], [-3.833, 0.009, -8.256], [-5.772, 3.333, -8.264], [-7.667, -0.006, -8.207], [0.015, 6.651, -8.246], [-3.853, 4.451, -7.464], [-9.61, 1.102, -7.461], [-1.911, 1.111, -7.466], [-5.749, 1.118, -7.459], [-7.685, -2.233, -7.461], [-7.693, -2.221, -5.104], [-3.846, 4.442, -5.104], [-5.77, 1.11, -5.104], [0.0, 4.442, -5.104], [-1.923, 1.11, -5.104], [-5.77, -1.11, -4.318], [-1.923, 5.552, -4.318], [-3.846, 2.221, -4.318], [-7.693, 2.221, -4.318], [0.0, 2.221, -4.318], [-5.77, -1.11, -1.963], [-1.923, 5.552, -1.963], [-3.846, 2.221, -1.963], [-7.693, 2.221, -1.963], [0.0, 2.221, -1.963], [-3.846, 0.0, -1.178], [0.0, 6.662, -1.178], [-1.923, 3.331, -1.178], [-5.77, 3.331, -1.178], [-7.693, 0.0, -1.178], [-3.846, 0.0, 1.178], [0.0, 6.662, 1.178], [-1.923, 3.331, 1.178], [-5.77, 3.331, 1.178], [-7.693, 0.0, 1.178], [-1.923, 1.11, 1.963], [-7.693, -2.221, 1.963], [0.0, 4.442, 1.963], [-3.846, 4.442, 1.963], [-5.77, 1.11, 1.963], [-1.923, 1.11, 4.318], [-7.693, -2.221, 4.318], [0.0, 4.442, 4.318], [-3.846, 4.442, 4.318], [-5.77, 1.11, 4.318], [0.0, 2.221, 5.104], [-5.77, -1.11, 5.104], [-7.693, 2.221, 5.104], [-1.923, 5.552, 5.104], [-3.846, 2.221, 5.104], [-3.853, 2.236, 7.45], [-1.913, 5.549, 7.455], [-9.611, -1.114, 7.466], [-7.7, 2.206, 7.47], [-5.796, -1.114, 7.473], [-3.849, 0.006, 8.192], [-9.613, 3.33, 8.255], [-5.783, 3.323, 8.242], [-1.921, 3.328, 8.222], [-7.708, -0.004, 8.307], [-3.839, 0.016, 10.528], [-1.931, 3.333, 10.57], [-5.749, 3.325, 10.592], [-0.022, -0.001, 10.62], [-7.703, -0.003, 10.706], [-1.924, 1.137, 11.435], [-3.839, 4.462, 11.413], [-7.68, -2.272, 11.438], [-0.058, 4.457, 11.474], [-5.735, 1.112, 11.501], [0.018, 2.158, 13.325], [-3.697, 0.052, 13.256], [-6.488, -0.575, 13.727], [-1.357, 4.678, 13.58], [-4.669, 4.147, 13.701], [-7.266, 3.724, 13.76], [-5.632, 1.842, 13.941], [-2.673, 2.644, 14.537], [-8.189, 1.265, 14.151], [-1.5, 0.187, 14.752], [-3.147, 5.068, 15.528], [-8.816, 3.229, 15.575], [-0.346, 4.11, 15.893], [-5.632, 0.179, 16.054], [-7.916, -0.968, 15.933], [-5.692, 3.51, 16.333], [-3.336, 1.09, 16.413], [-1.217, 5.954, 17.459], [-2.626, 3.388, 17.383], [-7.681, 1.446, 17.331], [-8.56, -2.626, 17.882], [-3.823, -0.912, 17.847], [0.042, 3.263, 18.392], [-0.848, 1.732, 16.568], [-5.049, 1.365, 18.362], [-6.454, -1.123, 18.336], [-4.447, 3.748, 19.16], [-2.029, 1.325, 19.527], [-2.167, 4.699, 19.67], [-6.863, 2.921, 19.345], [-9.436, 2.389, 19.697], [-7.231, 0.507, 20.178], [-8.591, -1.924, 20.263], [-4.446, -0.321, 20.229], [-4.903, 2.112, 20.97], [-0.212, 3.535, 20.916], [-6.121, 4.569, 21.14], [-1.408, 5.57, 22.064], [-2.514, 3.109, 21.941], [-0.6, 1.242, 22.454]]}, "structure_relaxed_in_r2scan": {"lattice_angstrom": [[0.0, 6.662, 0.0], [-9.616, -3.331, 0.0], [3.115, 3.354, 38.457]], "species": ["Sc", "Zn", "Zn", "Zn", "Zn", "Zn", "Zn", "Zn", "Zn", "Zn", "Zn", "Zn", "Zn", "Sc", "Sc", "Si", "Si", "Si", "Si", "Si", "Si", "Si", "Si", "Si", "Si", "Si", "Si", "Si", "Si", "Si", "Si", "Si", "Si", "Si", "Si", "Si", "Si", "Si", "Si", "Si", "Si", "Si", "Si", "Si", "Si", "Si", "Si", "Si", "Si", "Si", "Si", "Si", "Si", "Si", "Si", "Si", "Si", "Si", "Si", "Si", "Si", "Si", "Si", "Si", "Si", "Si", "Si", "Si", "Si", "Si", "Si", "Si", "Si", "Si", "Si", "Si", "Si", "Si", "Si", "Si", "Si", "Si", "Si", "Si", "Si", "Si", "Si", "Si", "Si", "Si", "Si", "Si", "Si", "Si", "Si", "Sc", "Sc", "Zn", "Zn", "Zn", "Zn", "Zn", "Zn", "Zn", "Zn", "Zn", "Zn", "Zn", "Zn", "Zn", "Sc", "Zn", "Zn", "Zn", "Zn", "Zn", "Zn", "Zn", "Zn", "Zn", "Zn", "Zn", "Sc", "Zn", "Zn", "Zn", "Zn", "Zn", "Zn", "Zn", "Zn", "Zn", "Zn", "Zn", "Zn"], "cartesian_positions_angstrom": [[-1.471, 2.503, -16.125], [-6.31, 4.06, -15.659], [-1.406, 5.91, -16.032], [-8.889, -2.744, -15.635], [-7.137, 1.779, -16.097], [-7.822, -0.379, -14.977], [-3.507, 0.292, -14.841], [-3.058, 2.493, -13.792], [-8.936, 1.805, -14.093], [-2.048, 4.777, -13.853], [-5.326, -1.183, -13.862], [-0.349, 2.839, -13.597], [-1.114, 0.481, -13.828], [-7.791, -2.276, -12.874], [-5.85, 1.697, -13.645], [-3.861, 2.263, -11.484], [-1.94, 5.588, -11.525], [-9.658, -1.056, -11.277], [-5.714, -1.08, -11.441], [-7.715, 2.153, -11.439], [-1.983, 3.399, -10.568], [-3.814, 0.049, -10.626], [-7.662, -0.024, -10.554], [-5.79, 3.334, -10.612], [-0.027, 6.648, -10.615], [-1.934, 3.339, -8.222], [-3.835, 0.007, -8.262], [-5.769, 3.337, -8.246], [-7.667, 0.003, -8.206], [0.014, 6.656, -8.251], [-3.851, 4.453, -7.457], [-9.611, 1.107, -7.459], [-1.913, 1.106, -7.466], [-5.746, 1.117, -7.454], [-7.688, -2.228, -7.457], [-7.693, -2.221, -5.104], [-3.846, 4.442, -5.104], [-5.77, 1.11, -5.104], [0.0, 4.442, -5.104], [-1.923, 1.11, -5.104], [-5.77, -1.11, -4.318], [-1.923, 5.552, -4.318], [-3.846, 2.221, -4.318], [-7.693, 2.221, -4.318], [0.0, 2.221, -4.318], [-5.77, -1.11, -1.963], [-1.923, 5.552, -1.963], [-3.846, 2.221, -1.963], [-7.693, 2.221, -1.963], [0.0, 2.221, -1.963], [-3.846, 0.0, -1.178], [0.0, 6.662, -1.178], [-1.923, 3.331, -1.178], [-5.77, 3.331, -1.178], [-7.693, 0.0, -1.178], [-3.846, 0.0, 1.178], [0.0, 6.662, 1.178], [-1.923, 3.331, 1.178], [-5.77, 3.331, 1.178], [-7.693, 0.0, 1.178], [-1.923, 1.11, 1.963], [-7.693, -2.221, 1.963], [0.0, 4.442, 1.963], [-3.846, 4.442, 1.963], [-5.77, 1.11, 1.963], [-1.923, 1.11, 4.318], [-7.693, -2.221, 4.318], [0.0, 4.442, 4.318], [-3.846, 4.442, 4.318], [-5.77, 1.11, 4.318], [0.0, 2.221, 5.104], [-5.77, -1.11, 5.104], [-7.693, 2.221, 5.104], [-1.923, 5.552, 5.104], [-3.846, 2.221, 5.104], [-3.849, 2.236, 7.453], [-1.913, 5.545, 7.454], [-9.616, -1.114, 7.464], [-7.698, 2.207, 7.462], [-5.792, -1.111, 7.462], [-3.847, 0.001, 8.184], [-9.613, 3.323, 8.242], [-5.782, 3.328, 8.229], [-1.918, 3.328, 8.237], [-7.707, -0.008, 8.284], [-3.834, 0.018, 10.517], [-1.921, 3.336, 10.595], [-5.74, 3.326, 10.575], [-0.013, -0.002, 10.603], [-7.675, -0.005, 10.669], [-1.915, 1.119, 11.422], [-3.83, 4.473, 11.415], [-7.674, -2.272, 11.42], [-0.008, 4.457, 11.477], [-5.729, 1.122, 11.471], [0.001, 2.174, 13.288], [-3.727, 0.074, 13.285], [-6.503, -0.591, 13.823], [-1.489, 4.655, 13.546], [-4.644, 4.099, 13.678], [-7.282, 3.734, 13.748], [-5.727, 1.816, 13.889], [-2.606, 2.659, 14.641], [-8.277, 1.312, 13.939], [-1.471, 0.188, 14.699], [-3.194, 5.082, 15.536], [-8.804, 3.194, 15.595], [-0.313, 4.105, 15.832], [-5.61, 0.248, 16.056], [-7.91, -1.002, 15.952], [-5.667, 3.496, 16.297], [-3.28, 1.087, 16.473], [-1.218, 5.949, 17.476], [-2.585, 3.399, 17.387], [-7.64, 1.435, 17.368], [-8.559, -2.62, 17.934], [-3.832, -0.913, 17.85], [0.02, 3.302, 18.415], [-0.812, 1.724, 16.594], [-5.045, 1.376, 18.37], [-6.456, -1.141, 18.329], [-4.422, 3.727, 19.155], [-2.025, 1.341, 19.54], [-2.148, 4.662, 19.676], [-6.851, 2.95, 19.396], [-9.438, 2.381, 19.723], [-7.246, 0.524, 20.211], [-8.607, -1.961, 20.359], [-4.467, -0.344, 20.236], [-4.892, 2.115, 20.997], [-0.205, 3.524, 20.967], [-6.13, 4.557, 21.213], [-1.413, 5.591, 22.08], [-2.521, 3.089, 21.952], [-0.612, 1.262, 22.54]]}}, {"contact_face": "(100)", "contact_strains_percent": [1.8, -0.0], "area_angstrom2": 89.7, "formula": "Sc9Si112Zn88", "electron_barrier_eV": 0.45, "hole_barrier_eV": 0.67, "interface_energy_J_per_m2": 0.84, "rough_electron_barriers_at_the_semiconductors_upper_and_lower_faces_from_the_field_in_its_middle_eV": [0.4, 0.5], "k_mesh": [4, 4, 1], "largest_force_eV_per_angstrom": 0.06, "relaxation_settled": true, "thickest_mixed_layer_angstrom": 0.0, "contact_atoms": 97, "contact_atoms_over_3.6_angstrom_from_the_semiconductors": 72, "structure_from_the_learned_potential": {"lattice_angstrom": [[-1.923, 9.993, 0.0], [-7.693, -6.662, 0.0], [-2.276, -0.913, 41.652]], "species": ["Sc", "Sc", "Zn", "Zn", "Zn", "Zn", "Zn", "Zn", "Zn", "Zn", "Zn", "Zn", "Zn", "Zn", "Zn", "Zn", "Zn", "Zn", "Zn", "Zn", "Zn", "Zn", "Zn", "Zn", "Zn", "Zn", "Sc", "Si", "Si", "Si", "Si", "Si", "Si", "Si", "Si", "Si", "Si", "Si", "Si", "Si", "Si", "Si", "Si", "Si", "Si", "Si", "Si", "Si", "Si", "Si", "Si", "Si", "Si", "Si", "Si", "Si", "Si", "Si", "Si", "Si", "Si", "Si", "Si", "Si", "Si", "Si", "Si", "Si", "Si", "Si", "Si", "Si", "Si", "Si", "Si", "Si", "Si", "Si", "Si", "Si", "Si", "Si", "Si", "Si", "Si", "Si", "Si", "Si", "Si", "Si", "Si", "Si", "Si", "Si", "Si", "Si", "Si", "Si", "Si", "Si", "Si", "Si", "Si", "Si", "Si", "Si", "Si", "Si", "Si", "Si", "Si", "Si", "Si", "Si", "Si", "Si", "Si", "Si", "Si", "Si", "Si", "Si", "Si", "Si", "Si", "Si", "Si", "Si", "Si", "Si", "Si", "Si", "Si", "Si", "Si", "Si", "Si", "Si", "Si", "Sc", "Sc", "Zn", "Zn", "Zn", "Zn", "Zn", "Zn", "Zn", "Zn", "Zn", "Zn", "Zn", "Zn", "Zn", "Zn", "Zn", "Zn", "Sc", "Zn", "Zn", "Zn", "Zn", "Zn", "Zn", "Zn", "Sc", "Zn", "Zn", "Zn", "Zn", "Zn", "Zn", "Zn", "Zn", "Zn", "Zn", "Zn", "Zn", "Zn", "Zn", "Zn", "Zn", "Zn", "Zn", "Zn", "Sc", "Sc", "Zn", "Zn", "Zn", "Zn", "Zn", "Zn", "Zn", "Zn", "Zn", "Zn", "Zn", "Zn", "Zn", "Zn", "Zn", "Zn", "Zn", "Zn", "Zn", "Zn", "Zn", "Zn"], "cartesian_positions_angstrom": [[-7.791, -5.168, -16.398], [-8.832, -0.119, -16.402], [-6.652, 5.295, -16.377], [-1.634, -1.286, -16.344], [-6.382, -2.139, -16.332], [-4.142, 5.828, -16.354], [-7.404, 2.626, -16.328], [-2.562, 3.619, -16.251], [-3.208, 1.012, -16.29], [-5.777, 0.508, -16.277], [-4.047, -1.447, -15.211], [-4.982, 3.153, -14.94], [-8.287, -2.645, -14.694], [-9.324, 2.332, -14.658], [-5.883, -3.53, -14.3], [-3.523, 7.276, -14.287], [-7.425, 3.981, -14.137], [-5.418, 5.557, -13.98], [-2.962, 4.84, -13.948], [-6.947, 1.503, -13.952], [-2.533, 2.333, -13.92], [-2.032, -0.196, -13.904], [-6.352, -1.026, -13.842], [-4.48, 0.754, -13.8], [-7.82, -5.074, -13.614], [-8.797, -0.203, -13.562], [-3.896, -2.091, -12.514], [-7.644, 2.227, -11.597], [-3.79, 2.185, -11.588], [-2.003, 5.534, -11.455], [-5.753, 5.488, -11.458], [-1.809, -1.01, -11.433], [-7.676, -4.43, -11.358], [-5.912, -1.056, -11.333], [-5.713, 3.27, -10.694], [-1.924, 3.315, -10.619], [-3.859, 6.697, -10.604], [-9.504, 3.352, -10.592], [-5.758, -3.34, -10.584], [-7.8, 0.063, -10.586], [-3.846, 0.04, -10.592], [-5.744, 3.323, -8.302], [-1.93, 3.336, -8.258], [-3.855, 6.677, -8.246], [-9.586, 3.316, -8.235], [-5.749, -3.333, -8.233], [-3.838, 0.003, -8.237], [-7.706, 0.009, -8.225], [-7.689, -2.226, -7.469], [-3.846, 4.446, -7.468], [-7.661, 4.43, -7.468], [-1.905, 1.113, -7.47], [-5.765, 1.117, -7.467], [-3.842, -2.213, -7.453], [-1.929, 7.77, -7.444], [-7.693, -2.221, -5.104], [-1.923, 7.773, -5.104], [-5.77, 1.11, -5.104], [-7.693, 4.442, -5.104], [-1.923, 1.11, -5.104], [-3.846, 4.442, -5.104], [-3.846, -2.221, -5.104], [-5.77, -1.11, -4.318], [-7.693, 2.221, -4.318], [-3.846, 2.221, -4.318], [-5.77, 5.552, -4.318], [-7.693, -4.442, -4.318], [-1.923, 5.552, -4.318], [-1.923, -1.11, -4.318], [-5.77, -1.11, -1.963], [-7.693, 2.221, -1.963], [-3.846, 2.221, -1.963], [-5.77, 5.552, -1.963], [-7.693, -4.442, -1.963], [-1.923, 5.552, -1.963], [-1.923, -1.11, -1.963], [-3.846, 0.0, -1.178], [-5.77, 3.331, -1.178], [-1.923, 3.331, -1.178], [-3.846, 6.662, -1.178], [-5.77, -3.331, -1.178], [-7.693, 0.0, -1.178], [-1.923, 9.993, -1.178], [-3.846, 0.0, 1.178], [-5.77, 3.331, 1.178], [-1.923, 3.331, 1.178], [-3.846, 6.662, 1.178], [-5.77, -3.331, 1.178], [-7.693, 0.0, 1.178], [-1.923, 9.993, 1.178], [-1.923, 1.11, 1.963], [-3.846, 4.442, 1.963], [-7.693, -2.221, 1.963], [-1.923, 7.773, 1.963], [-3.846, -2.221, 1.963], [-5.77, 1.11, 1.963], [-7.693, 4.442, 1.963], [-1.923, 1.11, 4.318], [-3.846, 4.442, 4.318], [-7.693, -2.221, 4.318], [-1.923, 7.773, 4.318], [-3.846, -2.221, 4.318], [-5.77, 1.11, 4.318], [-7.693, 4.442, 4.318], [-7.693, -4.442, 5.104], [-1.923, 5.552, 5.104], [-5.77, -1.11, 5.104], [-7.693, 2.221, 5.104], [-1.923, -1.11, 5.104], [-3.846, 2.221, 5.104], [-5.77, 5.552, 5.104], [-5.784, -1.111, 7.449], [-1.91, -1.108, 7.45], [-1.921, 5.538, 7.462], [-5.782, 5.571, 7.463], [-7.696, 2.228, 7.465], [-3.86, 2.21, 7.467], [-7.71, -4.457, 7.471], [-3.838, 6.669, 8.216], [-3.851, -0.033, 8.215], [-5.778, 3.349, 8.24], [-7.694, 0.007, 8.236], [-5.8, -3.318, 8.236], [-1.941, 3.317, 8.257], [-9.612, 3.317, 8.28], [-3.814, 6.621, 10.566], [-3.766, -0.1, 10.564], [-5.768, 3.441, 10.6], [-5.83, -3.28, 10.592], [-7.707, 0.0, 10.596], [-2.017, 3.262, 10.616], [-1.937, 9.974, 10.654], [-5.629, 1.156, 11.236], [-7.744, 4.54, 11.431], [-3.838, 4.47, 11.505], [-3.798, -2.355, 11.483], [-7.871, -2.252, 11.483], [-1.938, 1.063, 11.49], [-1.96, 7.732, 11.523], [-5.831, -1.143, 12.628], [-7.526, 2.24, 12.69], [-3.407, 5.462, 13.703], [-2.435, 0.738, 13.804], [-4.952, 1.544, 13.927], [-7.759, 4.935, 13.915], [-3.928, -3.243, 13.974], [-8.522, -1.802, 14.04], [-1.72, 7.281, 14.064], [-5.354, 4.088, 14.287], [-0.538, 2.346, 14.415], [-2.02, 9.88, 14.531], [-6.965, 0.205, 14.78], [-4.262, -0.681, 14.846], [-2.952, 3.116, 14.888], [-3.9, 8.182, 14.992], [-6.233, -2.668, 15.213], [-7.289, 2.787, 15.467], [-3.39, 5.634, 16.621], [-6.412, 5.09, 16.587], [-1.022, 3.571, 16.58], [-4.84, 2.744, 16.577], [-1.86, 8.34, 16.574], [-7.05, -5.331, 16.64], [-3.856, -2.336, 16.628], [-8.069, -0.596, 16.795], [-2.374, 0.647, 16.731], [-5.538, 0.082, 16.862], [-7.198, 2.183, 17.959], [-6.253, -2.771, 17.88], [-2.916, 3.143, 18.403], [-3.859, 8.11, 18.405], [-5.78, 6.426, 18.818], [-4.783, 1.466, 18.862], [-5.32, 3.936, 18.813], [-4.343, -1.084, 18.859], [-0.954, 4.726, 18.877], [-1.917, 9.754, 18.768], [-1.476, 7.258, 18.834], [-0.524, 2.247, 18.781], [-7.718, 4.772, 19.164], [-6.738, -0.226, 19.275], [-3.389, 5.594, 19.682], [-2.4, 0.578, 19.701], [-3.198, -2.173, 20.985], [-4.174, 2.888, 21.006], [-7.231, 2.295, 20.972], [-6.264, -2.738, 20.993], [-5.862, 5.118, 20.988], [-4.857, 0.142, 21.007], [-2.599, 8.357, 20.972], [-1.625, 3.288, 20.978], [-8.643, -0.578, 20.989], [-7.644, -5.591, 20.977], [-3.395, 5.578, 22.264], [-2.419, 0.641, 22.271], [-6.749, -0.212, 22.761], [-7.714, 4.756, 22.796], [-1.95, 9.736, 23.14], [-0.969, 4.758, 23.106], [-1.469, 7.243, 23.152], [-0.493, 2.255, 23.184], [-4.815, 1.437, 23.182], [-5.796, 6.424, 23.159], [-5.3, 3.918, 23.163], [-4.352, -1.052, 23.145], [-3.884, 8.086, 23.487], [-2.892, 3.112, 23.575], [-7.236, 2.256, 24.021], [-6.269, -2.745, 23.964]]}, "structure_relaxed_in_r2scan": {"lattice_angstrom": [[-1.923, 9.993, 0.0], [-7.693, -6.662, 0.0], [-2.226, -0.904, 41.633]], "species": ["Sc", "Sc", "Zn", "Zn", "Zn", "Zn", "Zn", "Zn", "Zn", "Zn", "Zn", "Zn", "Zn", "Zn", "Zn", "Zn", "Zn", "Zn", "Zn", "Zn", "Zn", "Zn", "Zn", "Zn", "Zn", "Zn", "Sc", "Si", "Si", "Si", "Si", "Si", "Si", "Si", "Si", "Si", "Si", "Si", "Si", "Si", "Si", "Si", "Si", "Si", "Si", "Si", "Si", "Si", "Si", "Si", "Si", "Si", "Si", "Si", "Si", "Si", "Si", "Si", "Si", "Si", "Si", "Si", "Si", "Si", "Si", "Si", "Si", "Si", "Si", "Si", "Si", "Si", "Si", "Si", "Si", "Si", "Si", "Si", "Si", "Si", "Si", "Si", "Si", "Si", "Si", "Si", "Si", "Si", "Si", "Si", "Si", "Si", "Si", "Si", "Si", "Si", "Si", "Si", "Si", "Si", "Si", "Si", "Si", "Si", "Si", "Si", "Si", "Si", "Si", "Si", "Si", "Si", "Si", "Si", "Si", "Si", "Si", "Si", "Si", "Si", "Si", "Si", "Si", "Si", "Si", "Si", "Si", "Si", "Si", "Si", "Si", "Si", "Si", "Si", "Si", "Si", "Si", "Si", "Si", "Sc", "Sc", "Zn", "Zn", "Zn", "Zn", "Zn", "Zn", "Zn", "Zn", "Zn", "Zn", "Zn", "Zn", "Zn", "Zn", "Zn", "Zn", "Sc", "Zn", "Zn", "Zn", "Zn", "Zn", "Zn", "Zn", "Sc", "Zn", "Zn", "Zn", "Zn", "Zn", "Zn", "Zn", "Zn", "Zn", "Zn", "Zn", "Zn", "Zn", "Zn", "Zn", "Zn", "Zn", "Zn", "Zn", "Sc", "Sc", "Zn", "Zn", "Zn", "Zn", "Zn", "Zn", "Zn", "Zn", "Zn", "Zn", "Zn", "Zn", "Zn", "Zn", "Zn", "Zn", "Zn", "Zn", "Zn", "Zn", "Zn", "Zn"], "cartesian_positions_angstrom": [[-7.852, -5.184, -16.416], [-8.848, -0.127, -16.412], [-6.661, 5.256, -16.356], [-1.66, -1.307, -16.343], [-6.433, -2.106, -16.316], [-4.159, 5.845, -16.365], [-7.393, 2.634, -16.306], [-2.576, 3.602, -16.254], [-3.232, 1.017, -16.261], [-5.794, 0.484, -16.304], [-4.034, -1.632, -15.196], [-5.014, 3.169, -14.958], [-8.316, -2.658, -14.676], [-9.345, 2.315, -14.668], [-5.902, -3.528, -14.309], [-3.561, 7.267, -14.292], [-7.448, 3.976, -14.134], [-5.442, 5.554, -13.925], [-3.004, 4.825, -13.998], [-6.971, 1.484, -13.95], [-2.596, 2.323, -13.938], [-2.06, -0.204, -13.914], [-6.351, -1.044, -13.812], [-4.511, 0.708, -13.943], [-7.849, -5.053, -13.634], [-8.831, -0.238, -13.602], [-3.913, -2.079, -12.498], [-7.628, 2.231, -11.584], [-3.752, 2.209, -11.592], [-1.983, 5.553, -11.446], [-5.745, 5.504, -11.415], [-1.817, -0.991, -11.426], [-7.661, -4.418, -11.363], [-5.923, -1.053, -11.306], [-5.695, 3.274, -10.696], [-1.905, 3.336, -10.609], [-3.844, 6.711, -10.605], [-9.495, 3.363, -10.598], [-5.755, -3.333, -10.561], [-7.804, 0.078, -10.562], [-3.848, 0.062, -10.593], [-5.736, 3.327, -8.304], [-1.918, 3.341, -8.254], [-3.849, 6.682, -8.249], [-9.583, 3.314, -8.242], [-5.745, -3.331, -8.221], [-3.837, 0.01, -8.24], [-7.695, 0.013, -8.213], [-7.683, -2.222, -7.462], [-3.837, 4.45, -7.471], [-7.66, 4.43, -7.47], [-1.9, 1.115, -7.471], [-5.758, 1.124, -7.464], [-3.836, -2.209, -7.45], [-1.924, 7.772, -7.442], [-7.693, -2.221, -5.104], [-1.923, 7.773, -5.104], [-5.77, 1.11, -5.104], [-7.693, 4.442, -5.104], [-1.923, 1.11, -5.104], [-3.846, 4.442, -5.104], [-3.846, -2.221, -5.104], [-5.77, -1.11, -4.318], [-7.693, 2.221, -4.318], [-3.846, 2.221, -4.318], [-5.77, 5.552, -4.318], [-7.693, -4.442, -4.318], [-1.923, 5.552, -4.318], [-1.923, -1.11, -4.318], [-5.77, -1.11, -1.963], [-7.693, 2.221, -1.963], [-3.846, 2.221, -1.963], [-5.77, 5.552, -1.963], [-7.693, -4.442, -1.963], [-1.923, 5.552, -1.963], [-1.923, -1.11, -1.963], [-3.846, 0.0, -1.178], [-5.77, 3.331, -1.178], [-1.923, 3.331, -1.178], [-3.846, 6.662, -1.178], [-5.77, -3.331, -1.178], [-7.693, 0.0, -1.178], [-1.923, 9.993, -1.178], [-3.846, 0.0, 1.178], [-5.77, 3.331, 1.178], [-1.923, 3.331, 1.178], [-3.846, 6.662, 1.178], [-5.77, -3.331, 1.178], [-7.693, 0.0, 1.178], [-1.923, 9.993, 1.178], [-1.923, 1.11, 1.963], [-3.846, 4.442, 1.963], [-7.693, -2.221, 1.963], [-1.923, 7.773, 1.963], [-3.846, -2.221, 1.963], [-5.77, 1.11, 1.963], [-7.693, 4.442, 1.963], [-1.923, 1.11, 4.318], [-3.846, 4.442, 4.318], [-7.693, -2.221, 4.318], [-1.923, 7.773, 4.318], [-3.846, -2.221, 4.318], [-5.77, 1.11, 4.318], [-7.693, 4.442, 4.318], [-7.693, -4.442, 5.104], [-1.923, 5.552, 5.104], [-5.77, -1.11, 5.104], [-7.693, 2.221, 5.104], [-1.923, -1.11, 5.104], [-3.846, 2.221, 5.104], [-5.77, 5.552, 5.104], [-5.789, -1.118, 7.452], [-1.914, -1.103, 7.45], [-1.927, 5.539, 7.464], [-5.783, 5.566, 7.465], [-7.7, 2.226, 7.466], [-3.862, 2.207, 7.468], [-7.715, -4.46, 7.47], [-3.842, 6.678, 8.218], [-3.859, -0.037, 8.226], [-5.778, 3.345, 8.244], [-7.698, 0.004, 8.249], [-5.804, -3.33, 8.24], [-1.944, 3.314, 8.263], [-9.613, 3.316, 8.286], [-3.807, 6.612, 10.565], [-3.754, -0.112, 10.573], [-5.754, 3.443, 10.597], [-5.832, -3.294, 10.592], [-7.695, -0.004, 10.603], [-2.021, 3.255, 10.619], [-1.937, 9.974, 10.656], [-5.611, 1.159, 11.24], [-7.74, 4.534, 11.448], [-3.835, 4.471, 11.514], [-3.79, -2.38, 11.488], [-7.876, -2.263, 11.485], [-1.935, 1.057, 11.502], [-1.953, 7.732, 11.516], [-5.812, -1.161, 12.606], [-7.513, 2.211, 12.671], [-3.408, 5.454, 13.737], [-2.448, 0.75, 13.817], [-4.959, 1.542, 13.894], [-7.757, 4.888, 13.959], [-3.933, -3.258, 14.01], [-8.494, -1.826, 14.041], [-1.707, 7.276, 14.088], [-5.349, 4.059, 14.344], [-0.536, 2.312, 14.471], [-2.005, 9.854, 14.519], [-6.939, 0.142, 14.742], [-4.286, -0.683, 14.836], [-2.927, 3.131, 14.889], [-3.914, 8.195, 14.974], [-6.233, -2.661, 15.208], [-7.254, 2.654, 15.445], [-3.396, 5.655, 16.631], [-6.428, 5.103, 16.563], [-0.988, 3.616, 16.564], [-4.803, 2.722, 16.585], [-1.884, 8.392, 16.587], [-7.046, -5.428, 16.635], [-3.865, -2.319, 16.62], [-8.068, -0.542, 16.785], [-2.387, 0.648, 16.755], [-5.534, 0.113, 16.848], [-7.209, 2.232, 17.969], [-6.251, -2.752, 17.868], [-2.903, 3.147, 18.396], [-3.87, 8.116, 18.436], [-5.787, 6.435, 18.794], [-4.788, 1.471, 18.854], [-5.299, 3.946, 18.821], [-4.357, -1.075, 18.862], [-0.95, 4.743, 18.846], [-1.932, 9.76, 18.79], [-1.472, 7.282, 18.836], [-0.524, 2.257, 18.763], [-7.716, 4.778, 19.126], [-6.74, -0.206, 19.279], [-3.39, 5.628, 19.669], [-2.412, 0.582, 19.692], [-3.206, -2.176, 20.972], [-4.151, 2.849, 21.01], [-7.234, 2.31, 20.971], [-6.255, -2.736, 20.991], [-5.862, 5.162, 20.977], [-4.864, 0.171, 21.009], [-2.612, 8.383, 20.964], [-1.626, 3.335, 20.975], [-8.652, -0.596, 20.977], [-7.628, -5.586, 20.971], [-3.383, 5.604, 22.259], [-2.42, 0.641, 22.271], [-6.751, -0.195, 22.773], [-7.701, 4.755, 22.797], [-1.944, 9.741, 23.134], [-0.961, 4.771, 23.104], [-1.472, 7.263, 23.123], [-0.485, 2.264, 23.196], [-4.831, 1.442, 23.187], [-5.788, 6.444, 23.14], [-5.283, 3.926, 23.142], [-4.341, -1.041, 23.142], [-3.865, 8.091, 23.488], [-2.886, 3.104, 23.556], [-7.234, 2.267, 24.029], [-6.26, -2.713, 23.943]]}}, {"contact_face": "(110)", "contact_strains_percent": [4.7, -1.8], "area_angstrom2": 64.1, "formula": "Sc6Si80Zn52", "electron_barrier_eV": 0.44, "hole_barrier_eV": 0.67, "interface_energy_J_per_m2": 0.88, "k_mesh": [4, 4, 1], "largest_force_eV_per_angstrom": 0.05, "relaxation_settled": true, "thickest_mixed_layer_angstrom": 0.0, "contact_atoms": 58, "contact_atoms_over_3.6_angstrom_from_the_semiconductors": 40, "structure_from_the_learned_potential": {"lattice_angstrom": [[0.0, 6.662, 0.0], [-9.616, -3.331, 0.0], [-0.754, 1.051, 38.968]], "species": ["Zn", "Zn", "Zn", "Zn", "Zn", "Zn", "Zn", "Zn", "Zn", "Zn", "Zn", "Zn", "Zn", "Zn", "Sc", "Sc", "Zn", "Zn", "Si", "Si", "Si", "Si", "Si", "Si", "Si", "Si", "Si", "Si", "Si", "Si", "Si", "Si", "Si", "Si", "Si", "Si", "Si", "Si", "Si", "Si", "Si", "Si", "Si", "Si", "Si", "Si", "Si", "Si", "Si", "Si", "Si", "Si", "Si", "Si", "Si", "Si", "Si", "Si", "Si", "Si", "Si", "Si", "Si", "Si", "Si", "Si", "Si", "Si", "Si", "Si", "Si", "Si", "Si", "Si", "Si", "Si", "Si", "Si", "Si", "Si", "Si", "Si", "Si", "Si", "Si", "Si", "Si", "Si", "Si", "Si", "Si", "Si", "Si", "Si", "Si", "Si", "Si", "Si", "Zn", "Zn", "Sc", "Sc", "Zn", "Zn", "Zn", "Zn", "Zn", "Zn", "Zn", "Zn", "Zn", "Zn", "Zn", "Zn", "Zn", "Zn", "Zn", "Zn", "Zn", "Zn", "Zn", "Zn", "Zn", "Zn", "Sc", "Sc", "Zn", "Zn", "Zn", "Zn", "Zn", "Zn", "Zn", "Zn", "Zn", "Zn", "Zn", "Zn"], "cartesian_positions_angstrom": [[-8.997, 1.636, -16.484], [-6.614, 2.426, -16.418], [-4.155, 3.189, -16.409], [-1.727, 3.878, -16.25], [-6.351, -1.76, -15.67], [-9.056, -0.778, -15.691], [-1.353, -0.208, -15.573], [-4.529, 0.822, -15.455], [-3.571, 4.913, -14.727], [-8.412, 3.322, -14.644], [-7.29, 0.92, -14.512], [-2.938, 2.601, -13.981], [-5.42, -0.535, -13.596], [-0.701, 1.538, -13.752], [-5.719, 3.109, -13.478], [-0.48, 4.465, -13.5], [-7.86, -1.238, -13.382], [-2.745, 0.113, -13.39], [-7.718, 2.179, -11.591], [-3.839, 2.216, -11.56], [-1.932, 5.602, -11.369], [-5.822, -1.158, -11.338], [-9.602, -1.113, -11.396], [-5.799, 3.261, -10.614], [-1.952, 3.342, -10.653], [-9.579, 3.319, -10.61], [-7.706, 0.034, -10.562], [-3.886, 0.022, -10.598], [-1.914, 3.338, -8.277], [-5.766, 3.312, -8.25], [-9.592, 3.329, -8.248], [-7.698, 0.009, -8.217], [-3.834, 0.014, -8.238], [-3.836, 4.444, -7.479], [-7.682, -2.219, -7.462], [-1.902, 1.118, -7.472], [-9.62, 1.115, -7.456], [-5.763, 1.102, -7.452], [-7.693, -2.221, -5.104], [-3.846, 4.442, -5.104], [-5.77, 1.11, -5.104], [0.0, 4.442, -5.104], [-1.923, 1.11, -5.104], [-5.77, -1.11, -4.318], [-1.923, 5.552, -4.318], [-3.846, 2.221, -4.318], [-7.693, 2.221, -4.318], [0.0, 2.221, -4.318], [-5.77, -1.11, -1.963], [-1.923, 5.552, -1.963], [-3.846, 2.221, -1.963], [-7.693, 2.221, -1.963], [0.0, 2.221, -1.963], [-3.846, 0.0, -1.178], [0.0, 6.662, -1.178], [-1.923, 3.331, -1.178], [-5.77, 3.331, -1.178], [-7.693, 0.0, -1.178], [-3.846, 0.0, 1.178], [0.0, 6.662, 1.178], [-1.923, 3.331, 1.178], [-5.77, 3.331, 1.178], [-7.693, 0.0, 1.178], [-1.923, 1.11, 1.963], [-7.693, -2.221, 1.963], [0.0, 4.442, 1.963], [-3.846, 4.442, 1.963], [-5.77, 1.11, 1.963], [-1.923, 1.11, 4.318], [-7.693, -2.221, 4.318], [0.0, 4.442, 4.318], [-3.846, 4.442, 4.318], [-5.77, 1.11, 4.318], [0.0, 2.221, 5.104], [-5.77, -1.11, 5.104], [-7.693, 2.221, 5.104], [-1.923, 5.552, 5.104], [-3.846, 2.221, 5.104], [-5.775, -1.101, 7.454], [-1.92, 5.545, 7.456], [-3.857, 2.218, 7.46], [-0.016, 2.216, 7.471], [-7.704, 2.217, 7.477], [-7.7, -0.013, 8.247], [-3.839, -0.007, 8.22], [-1.947, 3.329, 8.245], [-5.775, 3.348, 8.243], [-9.627, 3.327, 8.268], [-7.66, -0.024, 10.613], [-3.822, -0.033, 10.568], [-1.971, 3.335, 10.605], [-9.606, 3.326, 10.64], [-5.761, 3.395, 10.607], [-1.937, 1.115, 11.429], [-5.708, 1.157, 11.342], [-9.624, 1.068, 11.34], [-7.717, -2.225, 11.552], [-3.841, 4.474, 11.562], [-8.988, -0.057, 13.411], [-3.834, 1.232, 13.374], [-1.666, 5.471, 13.408], [-5.831, 3.522, 13.472], [-6.284, 0.456, 13.553], [-1.305, 1.72, 13.834], [-8.58, -2.532, 13.932], [-4.372, -0.957, 14.532], [-3.209, 3.263, 14.741], [-8.037, 1.775, 14.716], [-6.986, -0.85, 15.513], [-0.638, 3.619, 15.577], [-2.774, 0.775, 15.684], [-5.453, 1.688, 15.713], [-0.388, 6.35, 15.935], [-4.997, 4.158, 16.448], [-7.526, 3.455, 16.47], [-2.621, 5.043, 16.499], [-2.988, 2.637, 17.415], [-7.799, 0.971, 17.305], [-9.342, -1.465, 17.284], [-4.599, -0.025, 17.401], [-0.784, 4.337, 18.121], [-5.741, 2.631, 18.274], [-1.778, 0.103, 18.162], [-6.685, -1.564, 18.177], [-8.592, 3.075, 19.486], [-3.748, 4.65, 19.519], [-8.57, -0.256, 19.461], [-3.758, 1.325, 19.496], [-6.15, 0.499, 19.518], [-1.36, 2.207, 19.47], [-5.659, 2.569, 20.846], [-0.902, 4.321, 20.74], [-6.637, -1.598, 20.756], [-1.9, 0.098, 20.798], [-9.331, -1.562, 21.565], [-4.499, 0.075, 21.675], [-7.819, 1.035, 21.598], [-2.976, 2.568, 21.68]]}, "structure_relaxed_in_r2scan": {"lattice_angstrom": [[0.0, 6.662, 0.0], [-9.616, -3.331, 0.0], [-0.777, 1.061, 39.07]], "species": ["Zn", "Zn", "Zn", "Zn", "Zn", "Zn", "Zn", "Zn", "Zn", "Zn", "Zn", "Zn", "Zn", "Zn", "Sc", "Sc", "Zn", "Zn", "Si", "Si", "Si", "Si", "Si", "Si", "Si", "Si", "Si", "Si", "Si", "Si", "Si", "Si", "Si", "Si", "Si", "Si", "Si", "Si", "Si", "Si", "Si", "Si", "Si", "Si", "Si", "Si", "Si", "Si", "Si", "Si", "Si", "Si", "Si", "Si", "Si", "Si", "Si", "Si", "Si", "Si", "Si", "Si", "Si", "Si", "Si", "Si", "Si", "Si", "Si", "Si", "Si", "Si", "Si", "Si", "Si", "Si", "Si", "Si", "Si", "Si", "Si", "Si", "Si", "Si", "Si", "Si", "Si", "Si", "Si", "Si", "Si", "Si", "Si", "Si", "Si", "Si", "Si", "Si", "Zn", "Zn", "Sc", "Sc", "Zn", "Zn", "Zn", "Zn", "Zn", "Zn", "Zn", "Zn", "Zn", "Zn", "Zn", "Zn", "Zn", "Zn", "Zn", "Zn", "Zn", "Zn", "Zn", "Zn", "Zn", "Zn", "Sc", "Sc", "Zn", "Zn", "Zn", "Zn", "Zn", "Zn", "Zn", "Zn", "Zn", "Zn", "Zn", "Zn"], "cartesian_positions_angstrom": [[-9.013, 1.648, -16.499], [-6.611, 2.42, -16.428], [-4.152, 3.18, -16.448], [-1.723, 3.843, -16.299], [-6.249, -1.72, -15.733], [-9.03, -0.788, -15.71], [-1.411, -0.234, -15.614], [-4.483, 0.817, -15.474], [-3.594, 4.884, -14.732], [-8.447, 3.373, -14.716], [-7.313, 0.936, -14.486], [-2.962, 2.556, -13.943], [-5.416, -0.486, -13.582], [-0.705, 1.55, -13.768], [-5.716, 3.138, -13.476], [-0.539, 4.477, -13.529], [-7.85, -1.264, -13.403], [-2.684, 0.052, -13.401], [-7.725, 2.169, -11.606], [-3.841, 2.209, -11.513], [-1.94, 5.597, -11.335], [-5.816, -1.146, -11.333], [-9.608, -1.107, -11.406], [-5.81, 3.264, -10.61], [-1.952, 3.335, -10.629], [-9.576, 3.321, -10.61], [-7.71, 0.023, -10.564], [-3.888, 0.016, -10.567], [-1.917, 3.34, -8.26], [-5.777, 3.323, -8.245], [-9.597, 3.338, -8.251], [-7.702, 0.014, -8.218], [-3.844, 0.019, -8.219], [-3.843, 4.442, -7.476], [-7.69, -2.213, -7.459], [-1.908, 1.119, -7.465], [-9.621, 1.121, -7.454], [-5.772, 1.11, -7.448], [-7.693, -2.221, -5.104], [-3.846, 4.442, -5.104], [-5.77, 1.11, -5.104], [0.0, 4.442, -5.104], [-1.923, 1.11, -5.104], [-5.77, -1.11, -4.318], [-1.923, 5.552, -4.318], [-3.846, 2.221, -4.318], [-7.693, 2.221, -4.318], [0.0, 2.221, -4.318], [-5.77, -1.11, -1.963], [-1.923, 5.552, -1.963], [-3.846, 2.221, -1.963], [-7.693, 2.221, -1.963], [0.0, 2.221, -1.963], [-3.846, 0.0, -1.178], [0.0, 6.662, -1.178], [-1.923, 3.331, -1.178], [-5.77, 3.331, -1.178], [-7.693, 0.0, -1.178], [-3.846, 0.0, 1.178], [0.0, 6.662, 1.178], [-1.923, 3.331, 1.178], [-5.77, 3.331, 1.178], [-7.693, 0.0, 1.178], [-1.923, 1.11, 1.963], [-7.693, -2.221, 1.963], [0.0, 4.442, 1.963], [-3.846, 4.442, 1.963], [-5.77, 1.11, 1.963], [-1.923, 1.11, 4.318], [-7.693, -2.221, 4.318], [0.0, 4.442, 4.318], [-3.846, 4.442, 4.318], [-5.77, 1.11, 4.318], [0.0, 2.221, 5.104], [-5.77, -1.11, 5.104], [-7.693, 2.221, 5.104], [-1.923, 5.552, 5.104], [-3.846, 2.221, 5.104], [-5.768, -1.106, 7.447], [-1.921, 5.541, 7.453], [-3.852, 2.217, 7.458], [-0.015, 2.215, 7.462], [-7.697, 2.222, 7.474], [-7.695, -0.016, 8.217], [-3.838, -0.01, 8.211], [-1.943, 3.323, 8.245], [-5.765, 3.345, 8.246], [-9.625, 3.323, 8.249], [-7.654, -0.013, 10.565], [-3.825, -0.018, 10.556], [-1.966, 3.337, 10.604], [-9.599, 3.328, 10.612], [-5.739, 3.408, 10.613], [-1.929, 1.106, 11.419], [-5.718, 1.155, 11.333], [-9.604, 1.071, 11.319], [-7.717, -2.205, 11.502], [-3.82, 4.498, 11.591], [-8.981, -0.05, 13.405], [-3.812, 1.261, 13.356], [-1.566, 5.456, 13.42], [-5.862, 3.494, 13.467], [-6.251, 0.445, 13.547], [-1.287, 1.715, 13.824], [-8.59, -2.532, 13.891], [-4.354, -0.958, 14.475], [-3.183, 3.252, 14.724], [-8.024, 1.784, 14.696], [-7.062, -0.862, 15.482], [-0.574, 3.653, 15.589], [-2.77, 0.769, 15.671], [-5.434, 1.67, 15.734], [-0.367, 6.36, 15.993], [-5.0, 4.179, 16.429], [-7.498, 3.442, 16.473], [-2.606, 5.009, 16.481], [-3.042, 2.624, 17.442], [-7.868, 0.975, 17.301], [-9.317, -1.476, 17.334], [-4.56, -0.045, 17.44], [-0.802, 4.355, 18.164], [-5.731, 2.638, 18.285], [-1.861, 0.104, 18.162], [-6.706, -1.546, 18.191], [-8.617, 3.074, 19.488], [-3.756, 4.646, 19.556], [-8.576, -0.238, 19.492], [-3.773, 1.316, 19.533], [-6.16, 0.498, 19.55], [-1.363, 2.199, 19.494], [-5.663, 2.562, 20.888], [-0.863, 4.305, 20.812], [-6.672, -1.618, 20.799], [-1.914, 0.081, 20.83], [-9.314, -1.554, 21.603], [-4.468, 0.067, 21.734], [-7.858, 1.062, 21.625], [-3.009, 2.58, 21.686]]}}], "notes_on_the_results": {"notes": ["the search could add or remove atoms at the chemical potentials given, as if from a reservoir, and the interface energy includes what that gained; had the two crystals been their only source, with pure elements left over, the same cells would give 1.07 J/m², or less if those elements reacted in turn"]}, "run_times": ["structure search with the learned potential PET-MAD, 4 runs (135 to 209 atoms): 639 to 890 s each on 16 vCPUs (AMD EPYC).", "r²SCAN relaxation in our DFT code, 4 runs (135 to 209 atoms): 62 to 256 s each on 16 vCPUs (AMD EPYC, Intel Xeon).", "r²SCAN single point in our DFT code (139 atoms): 408 s on 16 vCPUs (AMD EPYC).", "r²SCAN single point in our DFT code, 2 runs (135 to 138 atoms): 179 to 219 s each on 16 vCPUs (Intel Xeon).", "r²SCAN single point in our DFT code (209 atoms): 198 s on 60 vCPUs (AMD EPYC)."]}